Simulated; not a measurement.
{"material": "amorphous Si₅₂N₃₄H₁₄ at 2.393 g/cm³", "nominal_atomic_percent": {"H": 14.0, "N": 34.0, "Si": 52.0}, "how_its_cells_were_made": "Learned potentials (NEPs) cooled 6 melts of about 110 atoms (starting temperature 3300 to 4000 K) at 7.2 to 32 K/ps, at the stated density. Of several coolings of each, the amorphous one of lowest energy was annealed by the learned potential PET-MAD. The amorphous ones were 5 from NEP89 and 1 from the NEP fitted to PBEsol. VASP, in r²SCAN+rVV10 without spin, then relaxed each glass's atoms at 0 K. Springs hindered gas molecules from forming while it was hot. The density is an input. So fast a quench leaves far more dangling bonds than a real film has, and the composition may really crystallise or unmix.", "cell": "Number 6 of 6. One cell's values scatter about the glass's.", "atoms_in_the_cell": {"H": 16, "N": 38, "Si": 58}, "structure": {"method": "A learned potential's quench, last relaxed in r²SCAN+rVV10 by our DFT code.", "cubic_cell_side_angstrom": 11.475, "positions_angstrom": {"H": [[5.12, 9.09, 4.32], [10.31, 7.63, 7.07], [10.76, 4.89, 5.16], [7.56, 2.96, 5.39], [3.36, 7.63, 4.85], [9.4, 4.21, 6.66], [6.77, 2.18, 8.95], [3.35, 9.62, 6.68], [6.44, 3.74, 3.18], [0.44, 6.82, 5.98], [1.1, 6.16, 0.22], [11.12, 11.43, 6.14], [5.37, 1.24, 7.42], [5.34, 1.78, 1.76], [8.36, 4.64, 5.24], [9.93, 0.87, 7.61]], "N": [[5.09, 10.63, 1.89], [1.84, 7.45, 2.26], [1.86, 8.72, 11.11], [4.31, 9.93, 6.74], [6.56, 10.92, 5.55], [4.12, 2.44, 5.6], [5.64, 6.4, 10.66], [6.99, 2.14, 5.55], [2.47, 8.11, 4.99], [3.87, 11.37, 4.33], [9.03, 9.74, 6.22], [7.42, 4.35, 9.85], [5.66, 6.49, 7.79], [10.52, 7.37, 10.77], [9.11, 0.53, 4.56], [10.79, 5.05, 4.16], [8.01, 7.04, 6.19], [8.01, 7.05, 9.21], [4.63, 3.28, 9.93], [8.23, 6.31, 3.35], [4.2, 8.51, 9.19], [7.08, 8.44, 1.51], [5.94, 5.55, 4.99], [3.38, 5.74, 9.17], [5.83, 5.99, 2.07], [3.86, 4.4, 3.45], [3.63, 5.06, 0.6], [4.29, 8.02, 1.01], [7.63, 11.4, 8.18], [3.56, 5.1, 6.29], [10.69, 6.48, 1.94], [10.14, 7.86, 4.42], [8.22, 6.2, 0.45], [6.67, 8.97, 7.61], [7.21, 0.69, 3.03], [5.84, 3.85, 7.35], [2.56, 9.77, 2.42], [1.35, 4.57, 2.25]], "Si": [[7.39, 0.72, 4.72], [9.99, 6.41, 3.48], [8.95, 0.57, 2.77], [1.62, 7.59, 6.45], [10.09, 2.63, 1.84], [1.72, 8.66, 3.53], [2.62, 8.53, 1.18], [3.03, 1.09, 5.32], [1.18, 3.47, 10.36], [1.4, 1.24, 11.04], [3.55, 11.16, 2.61], [10.14, 3.54, 7.77], [4.45, 1.55, 10.36], [2.99, 4.04, 1.95], [4.7, 6.84, 9.22], [1.1, 9.47, 7.82], [10.07, 10.81, 5.29], [10.92, 0.75, 0.68], [0.86, 4.14, 8.17], [10.96, 9.28, 3.74], [1.28, 2.64, 4.83], [10.61, 9.75, 9.11], [6.18, 0.55, 1.72], [6.19, 11.47, 9.31], [5.16, 9.61, 8.22], [2.75, 0.22, 9.46], [7.32, 11.35, 11.32], [10.57, 3.98, 11.4], [6.13, 3.51, 9.03], [9.1, 1.22, 10.7], [7.5, 10.27, 6.87], [7.16, 7.34, 7.69], [5.52, 9.06, 1.5], [3.36, 4.44, 10.4], [3.14, 1.65, 1.11], [7.39, 6.71, 1.9], [10.36, 10.05, 1.51], [2.51, 5.68, 7.6], [0.45, 2.21, 6.97], [5.25, 5.29, 6.6], [9.16, 8.16, 9.96], [0.92, 6.14, 1.68], [9.99, 6.15, 0.39], [5.51, 4.88, 3.41], [0.1, 3.77, 3.21], [3.24, 3.87, 5.06], [2.65, 9.3, 9.64], [7.63, 5.89, 4.95], [9.28, 0.14, 8.71], [4.98, 10.3, 5.19], [7.33, 5.98, 10.42], [0.03, 8.85, 11.17], [9.42, 8.05, 5.99], [4.81, 6.31, 0.73], [8.94, 3.39, 9.83], [8.3, 9.34, 0.46], [5.59, 2.37, 6.49], [1.84, 0.3, 7.31]]}}, "density": {"method": "It's an input.", "g_per_cm3": 2.39}, "pressure": {"method": "The static pressure at that density, in r²SCAN+rVV10 by our DFT code.", "known_error": "It was within 1.5 GPa of VASP's in 19 films. It depends on the quench, and isn't a prediction of a deposited film's stress.", "gpa": -1.4}, "thermal_conductivity": {"method": "Calculated by the harmonic theory of Allen and Feldman, in r²SCAN+rVV10 without spin, by our plane-wave PAW DFT code. That relaxed the cell's atoms again at its volume, to 0.003 eV/Å, and found its force constants by perturbation theory, at 500 eV and the k-point (¼, ¼, ¼). They were interpolated to 4×4×4 wavevectors, with the long-ranged forces of the Born charges. A mode's diffusivity sums its couplings to the others by the heat flux, and we gave that sum's delta function a Gaussian's standard deviation of 1.4 meV, which is four spacings of the lower half of the modes. The modes have Bose–Einstein statistics, and the structure is frozen at every temperature. Anharmonicity, the long free paths of sound waves, any electrons' heat and a film's interfaces are left out.", "known_error": "It failed its check, and can read far too low. For 17 films of silicon nitride, silicon and carbon at room temperature, it gave a median 0.7 of the measured value, and 0.4 to 1.0 for eight in ten. It told them apart no better than one constant does. Hydrogenated silicon came out at a third of the measured value, and a bulk diamond-like carbon at under a tenth. Three carbon films read 0.8 to 1.5 at room temperature, and 0.4 to 0.9 at 100 K.", "cautions": ["Some of these results are doubtful; see the notes after them."], "at_300_k_w_per_m_k": 0.913, "along_x_y_and_z_at_300_k_w_per_m_k": [0.94, 0.78, 1.02], "by_temperature_w_per_m_k": {"100 K": 0.42, "150 K": 0.62, "200 K": 0.755, "250 K": 0.848, "300 K": 0.913, "400 K": 0.996, "500 K": 1.04, "600 K": 1.07}, "notes_on_the_results": {"cautions": ["In this cell, halving or doubling the Gaussian changes the value at 100 K by 14%."]}}, "dielectric_response": {"method": "Perturbation theory in r²SCAN+rVV10 by our DFT code, on a shifted 2×2×2 mesh, with the ions' part from the harmonic modes at Γ. One soft mode can dominate that part in a cell.", "known_error": "These weren't checked against measurements, and defect levels in a quenched cell's gap can inflate them. In 16 cells the electronic constant was a median 7% above that of a method in VASP, and the static one 11%.", "electronic_dielectric_constant": 6.47, "static_dielectric_constant": 9.43, "mean_born_charges_e": {"H": -0.34, "N": -2.83, "Si": 1.95}}, "run_times": ["r²SCAN+rVV10 relaxation, perturbation theory with a field and Allen–Feldman sums in our DFT code (112 atoms): 791 s on 16 vCPUs (AMD EPYC)."]}